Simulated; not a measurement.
{"formula": "Cu3POSe3", "space_group": "Cm", "property": "surface energy and band edges", "of": {"face": "(1 1 0)", "terminations": ["half a plane of Se, with CuSe at 1.45 Å beneath it as cut", "half a plane of Se, with Cu at 0.74 Å beneath it as cut"]}, "method": {"name": "r²SCAN on a slab, with HSE06 for the band edges that are marked so", "program": "dft", "known_error": "In our tests on ten faces, ionisation energies were on average 0.4 eV off in HSE06 and 0.8 in r²SCAN, and up to 1.1 and 1.7 too low (MgO), and seven faces' affinities 0.3 and 0.4 eV off on average, and up to 0.9 and 1.2; the surface energy is untested."}, "notes": ["The band edges given are the crystal's own.", "Broken P–Se bonds may be left dangling, and a face that rebonds can have a far lower energy and other band edges.", "The surface stress is rough: in our test on one face of a metal, it went from 0.8 to 1.9 N/m with the mesh and the thickness.", "The cut leaves half of one plane on each side, and a face that ends in a whole plane can have very different values.", "The cut breaks 8.0 Cu–Se (2.32 to 2.44 Å) and 1.6 P–Se (2.28 Å) bonds per nm², for the two new faces together.", "The slab's two sides differ, so its energy and stress are their means, and any pair of numbers is in the order of the terminations.", "The slab is bare and stoichiometric. A learned potential (PET-OMat) chose its cut and starting positions, from which r²SCAN relaxed it, with its middle held. A reconstruction may have been missed.", "The remaining notes are on the crystal's structure and ground state.", "r²SCAN binds monovalent Cu in oxides too weakly against divalent Cu and the metal, by about 0.1 eV for each Cu atom in our test against measurement. So it makes Cu₂O unstable against CuO and Cu, though the real one is stable.", "r²SCAN puts Cu's and Ag's filled d levels too high, so such a compound's gap is typically 0.6 to 1.1 eV too narrow, and can close."], "caution": "Some of these results are doubtful; see the notes after them.", "values": {"mean_surface_energy_J_per_m2": 0.37, "ionisation_energy_eV": [5.16, 5.02], "electron_affinity_eV": [4.67, 4.53], "ionisation_energy_hse06_eV": [5.48, 5.58], "electron_affinity_hse06_eV": [4.21, 4.31], "work_function_eV": [5.31, 5.17], "mean_tensile_surface_stress_averaged_over_directions_N_per_m": 0.2, "outer_atoms_move_out_from_slab_middle_A": [{"Se": -0.13}, {"Se": 0.09}]}, "structure": {"cell": {"a": 8.215, "b": 7.454, "c": 6.353, "beta": 129.07}, "sites": [["Cu", "2a", 0, 0, 0], ["Cu", "4b", 0.1694, 0.282, 0.5932], ["P", "2a", 0.6441, 0, 0.1264], ["O", "2a", 0.5835, 0, 0.31], ["Se", "2a", 0.9981, 0, 0.364], ["Se", "4b", 0.0346, 0.264, 0.8372]], "relaxed_in": "r²SCAN", "starting_structure": "a calculated one from the Open Quantum Materials Database", "slab": {"atoms": 80, "thickness_A": 24.2, "surface_cell": {"a": 6.35, "b": 9.88, "gamma": 96.8}}}, "ground_state": {"method": "r²SCAN", "program": "dft", "energy_above_hull_meV_per_atom": 122, "magnetic_order": "none"}, "notes_on_the_results": {"notes": ["Relaxing forms new Cu–Se bonds of 2.33 Å in place of severed ones.", "It moves Cu atoms by up to 2.0 Å, so the values are of a face that has rearranged, and may no longer end as it was cut.", "The slab has no gap, because its faces have states of their own or charge passes between them. Moments or a larger reconstruction could open a gap and lower the energy.", "In the slab's middle the Fermi level lies 0.1 eV under the crystal's gap. In a thick crystal, charge would pass between the face and the inside and bend the bands, so the ionisation energy and the affinity may be too low by about as much.", "HSE06 was run on a mesh that is coarse for a slab with no gap, so its band edges are less sure.", "Another cut of this face, which the learned potential puts about as low or lower, wasn't calculated to the end or failed a check."]}, "run_times": {"this_property": ["The learned potential PET-OMat, first guess at the structure, which DFT may not use (8 atoms): 9 s on 4 vCPUs (AMD EPYC).", "The learned potential PET-OMat, screening and relaxations of candidate slabs, 4 runs (at most 128 atoms): from 59 s (1 face) to 5.1 min (12 faces) on 16 vCPUs, summing to 8.7 min.", "r²SCAN single point, 21 runs: from 18 s (16 atoms, 105 k-points) to 6.0 min (80 atoms, 54 k-points, cell with vacuum) on 16 vCPUs, summing to 37 min.", "r²SCAN single point, 8 runs: from 23 s (8 atoms, 252 k-points) to 5.9 min (8 atoms, 1,260 k-points) on 4 vCPUs, summing to 15 min.", "r²SCAN relaxation in a fixed cell (24 atoms, 16 k-points, cell with vacuum, 6 steps): 65 s on 4 vCPUs (AMD EPYC 9R45).", "r²SCAN relaxation in a fixed cell, 9 runs (cell with vacuum): from 28 s (24 atoms, 16 k-points, 6 steps) to 5.7 min (80 atoms, 24 k-points, 7 steps) on 16 vCPUs, summing to 17 min.", "r²SCAN single point with band energies, 2 runs (40 atoms, cell with vacuum): 76 s (25 k-points, bands at 20 k-points) and 2.2 min (36 k-points, bands at 38 k-points) on 16 vCPUs (AMD EPYC).", "r²SCAN single point with band energies, 2 runs (8 atoms, bands at 1 k-point): 16 s (5×5×5 k-mesh) and 18 s (128 k-points) on 4 vCPUs (AMD EPYC).", "HSE06 single point with band energies (8 atoms, 5×5×5 k-mesh, bands at 2 k-points): 39 s on 16 vCPUs (AMD EPYC).", "HSE06 single point, 3 runs (cell with vacuum): from 56 s (24 atoms, 9 k-points) to 8.6 min (48 atoms, 12 k-points) on 16 vCPUs (AMD EPYC), summing to 12 min.", "Together these used 22 vCPU-hours.", "These runs were for 6 cuts of its faces together."]}}